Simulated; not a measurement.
{"formula": "Bi3SbTe6", "space_group": "R-3m", "property": "a dopant's or impurity's charge states, levels and formation energy", "of": {"defect": "interstitial Au"}, "series": ["Guests between the atoms in Bi3SbTe6 (R-3m)", "Au between the atoms in different crystals"], "results": {"r²SCAN+rVV10": {"method": {"name": "r²SCAN+rVV10 supercell at one k-point, searched from several starting structures in PBEsol, corrected for its size, and set against HSE06's band edges, with the energies of the states that are stable or nearly so from a larger supercell of 120 atoms at four k-points", "program": "VASP 6.6.1 for the supercells and the alignment of the band edges, and our DFT code for the host's permittivities, gap in HSE06 and competing phases, with our own scripts for the search, the relaxations and the size correction", "known_error": "As it's run here, against 10 measured levels of interstitials (all in Si or Ge), this method was 0.08 eV off on average, or 7% of the gap (18% at worst), where guessing mid-gap is 27% off. Any that it didn't find in the gap (2) count as at its edge. That passed our mark. As it's run here, against 33 measured levels of 4d and 5d metals on a site (21 in Si or Ge), this method was 0.18 eV off on average, or 14% of the gap (35% at worst), and mostly too high, where guessing mid-gap is 26% off. Any that it didn't find in the gap (5) count as at its edge. That passed our mark. For impurities of all sorts it missed our pass mark in Ge, since it lacked over a fifth of the levels and it often mistook the change from one guest to another: 29 levels were 24% of the gap off on average, and mostly too high. The tests of the method as it's run here weren't blind: the calculation, and our rules for which values count, were refined after results on those cases had been seen, though nothing was fitted to them. Formation energies were checked only for 8 interstitial 3d metals in Si, and were 0.43 eV (16%) from measured ones on average, and mostly too low.", "formation_energies": "They are VASP's, all raised by 0.01 eV, which is our DFT code's difference from it on single points at a charge of +1, each with its own elements. That is because VASP's PAW files here are lighter."}, "values": {"host_band_gap_in_HSE06_eV": 0.7, "stable_charges": [1, -1], "further_charges_may_be_stable": true, "transition_levels": [{"charges": "+1/-1", "above_valence_band_eV": 0.67, "below_conduction_band_eV": 0.03}], "formation_energy_with_fermi_level_at_valence_band_top_eV": {"+2": 0.82, "+1": 0.51, "-1": 1.86}, "formation_energy_with_fermi_level_in_mid_gap_eV": 0.86, "growth_for_these_energies": {"chemical_potentials_from_elements_at_0_K_eV": {"Au": 0.0}}}, "bader_charges": {"method": "Bader's partition of r²SCAN+rVV10's density in our DFT code, on VASP's structures and spins, in units of e. They are usually much smaller than formal charges.", "by_the_cell's_charge": {"+1": {"guest": -0.16, "nearest_neighbours": [{"element": "Sb", "count": 2, "mean_charge": 0.62, "in_the_perfect_crystal": 0.58}, {"element": "Te", "count": 6, "mean_charge": -0.32, "in_the_perfect_crystal": -0.39}]}, "−1": {"guest": -0.42, "nearest_neighbours": [{"element": "Bi", "count": 1, "mean_charge": 0.6, "in_the_perfect_crystal": 0.75}, {"element": "Te", "count": 3, "mean_charge": -0.49, "in_the_perfect_crystal": -0.62}]}}}, "second_code": {"method": "Our DFT code repeated the stable states in r²SCAN+rVV10 as single points on VASP's structures and spins, with its own PAW files and its own energies of the elements. It then searched each for a lower electronic state, with the spin free and the atoms held. The structures, the band edges, any change in a larger supercell and any hydrogen-like estimate are taken from the first calculation, so those aren't checked.", "levels_above_valence_band": {"(+1/−1)": {"VASP_eV": 0.67, "dft_eV": 0.67, "difference_as_percent_of_the_gap": 0.1}}, "formation_energy_from_the_elements_in_mid_gap": {"VASP_eV": 0.85, "dft_eV": 0.86, "difference_as_percent": 1.4}, "search_by_charge": {"+1": "It found no state more than 0.05 eV lower.", "−1": "It found no state more than 0.05 eV lower."}}}, "HSE06": {"method": {"name": "HSE06 supercell at one k-point, with the atoms relaxed from where r²SCAN+rVV10 left them after a search in PBEsol, and corrected for its size, with r²SCAN+rVV10's changes of energy in a larger supercell of 120 atoms at four k-points", "program": "Our DFT code, after the semilocal runs in VASP 6.6.1, with our own scripts for the search, the relaxations and the size correction", "known_error": "As it's run here, against 9 measured levels of interstitials (all in Si or Ge), this method was 0.13 eV off on average, or 12% of the gap (28% at worst), where guessing mid-gap is 26% off. Any that it didn't find in the gap (2) count as at its edge. That missed our pass mark, since it lacked over a fifth of the levels. It gave no value for 1 more. As it's run here, against 33 measured levels of 4d and 5d metals on a site (21 in Si or Ge), this method was 0.12 eV off on average, or 10% of the gap (32% at worst), and mostly too high, where guessing mid-gap is 26% off. Any that it didn't find in the gap (6) count as at its edge. That passed our mark. For impurities of all sorts it missed our pass mark in Ge, since it lacked over a fifth of the levels and it often mistook the change from one guest to another: 30 levels were 24% of the gap off on average, and mostly too high. The tests of the method as it's run here weren't blind: the calculation, and our rules for which values count, were refined after results on those cases had been seen, though nothing was fitted to them."}, "values": {"host_band_gap_eV": 0.72, "stable_charges": [1, -1], "further_charges_may_be_stable": true, "transition_levels": [{"charges": "+1/-1", "above_valence_band_eV": 0.69, "below_conduction_band_eV": 0.03}]}}, "DD-RSH-CAM": {"method": {"name": "DD-RSH-CAM supercell at one k-point, with the atoms relaxed from where r²SCAN+rVV10 left them after a search in PBEsol, and corrected for its size, with r²SCAN+rVV10's changes of energy in a larger supercell of 120 atoms at four k-points", "program": "Our DFT code, after the semilocal runs in VASP 6.6.1, with our own scripts for the search, the relaxations and the size correction", "known_error": "As it's run here, against 9 measured levels of interstitials (all in Si or Ge), this method was 0.23 eV off on average, or 20% of the gap (54% at worst), and mostly too high, where guessing mid-gap is 26% off. Any that it didn't find in the gap (2) count as at its edge. That missed our pass mark, since it lacked over a fifth of the levels. It gave no value for 1 more. As it's run here, against 31 measured levels of 4d and 5d metals on a site (21 in Si or Ge), this method was 0.17 eV off on average, or 13% of the gap (32% at worst), and mostly too high, where guessing mid-gap is 25% off. Any that it didn't find in the gap (6) count as at its edge. That passed our mark. It gave no value for 2 more. For impurities of all sorts it missed our pass mark in Ge, since it lacked over a fifth of the levels and it often mistook the change from one guest to another: 30 levels were 23% of the gap off on average, and mostly too high. The tests of the method as it's run here weren't blind: the calculation, and our rules for which values count, were refined after results on those cases had been seen, though nothing was fitted to them."}, "values": {"host_band_gap_eV": 0.56, "stable_charges": [1, 0], "transition_levels": [{"charges": "+1/0", "rests_on": "a hydrogen-like model with r²SCAN's band mass", "above_valence_band_eV": 0.56, "below_conduction_band_eV": 0.0, "kind": "shallow donor"}]}}}, "agreement": "The functionals r²SCAN+rVV10, HSE06 and DD-RSH-CAM agree that this defect can turn positive (a donor level), but not on whether it can also turn negative (an acceptor level): in r²SCAN+rVV10 and HSE06 it is stable at a charge of +1 and −1; in DD-RSH-CAM at +1 and 0. A level counts here however deep it is, and needn't dope the crystal. Further charges may be stable in r²SCAN+rVV10 and HSE06. The one level that can be compared is (+1/−1): r²SCAN+rVV10 and HSE06 put it 96% and 96% of the way up their gaps, and differ by under 1% of the gap. These results aren't independent: the hybrids start from r²SCAN+rVV10's structures and spins, or from each other's, and try no other charge, and r²SCAN+rVV10 takes HSE06's band edges.", "formation_energy_from_the_elements_in_mid_gap": {"about": "The guest comes from its element at 0 K, and any atom that it replaces returns to its own, so no compound limits their chemical potentials. The Fermi level is in the middle of HSE06's gap, and each method has its own lowest charge there. The elements have r²SCAN's structures and magnetic orders in each method, but for weak moments and moves worth under 0.05 eV, and any change that r²SCAN found in a larger supercell is added in each. Unless it's noted otherwise, the r²SCAN and rev-vdW-DF2 values are VASP's, shifted by our DFT code's difference from it on single points in r²SCAN. The HSE06 value comes from the same code and supercells as its levels, with no dispersion forces. The rev-vdW-DF2 value comes from single points in VASP on r²SCAN's structures and spins, at each charge within 0.5 eV of the lowest in r²SCAN. HSE06's and rev-vdW-DF2's formation energies haven't been checked against measurements.", "r²SCAN+rVV10": {"program": "VASP, shifted towards our DFT code", "charge": 1, "energy_eV": 0.86}, "HSE06": {"program": "our DFT code", "charge": 1, "energy_eV": 0.69, "by_charge_with_fermi_level_at_valence_band_top_eV": {"+1": 0.33, "−1": 1.71}}, "rev-vdW-DF2": {"program": "VASP, shifted towards our DFT code", "charge": 1, "energy_eV": 0.82}, "agreement": {"on_the_sign": "they agree", "spread_eV": 0.17, "spread_as_percent_of_the_mean_size": 22}}, "explaining_quantities": {"about": "These are for the first supercell, and the charges that came out stable, except those whose energy is only an estimate. Each functional relaxes from the last one's structure, and stops once it's predicted to gain under 8 meV more (16 in r²SCAN, after its first step), so distances may be a few hundredths of an Å off its own minimum, or still the last one's. One k-point can split bonds that should be equal, by as much as 6% for a soft centre in a narrow gap, and so a splitting of that size doesn't show a real distortion. A guest's move off its site may be false too. Orbitals are Kohn–Sham ones at the supercell's one k-point, which misses the band edges, and count from that functional's own valence-band top with no correction for the cell's charge, so they aren't transition levels. The nearest atoms needn't all be bonded.", "host_band_edges_on_r²SCAN+rVV10's_structure_with_the_mean_potentials_aligned": {"r²SCAN+rVV10": {"valence_band_top_eV": 0.0, "conduction_band_bottom_eV": 0.53}, "HSE06": {"valence_band_top_eV": -0.16, "conduction_band_bottom_eV": 0.54}}, "host_static_permittivity_in_r²SCAN_principal_values": [25.4, 127.7, 127.7], "r²SCAN+rVV10": {"moments_and_shares": "within VASP's atomic spheres", "by_charge": {"+1": {"no_atom_moved_in_this_functional": true, "nearest_atoms_Å": {"Te": [2.88, 2.88, 2.88, 2.89, 2.92, 2.93], "Sb": [3.34, 3.35]}, "largest_move_of_a_host_atom_Å": 0.17, "the_cell's_moment_μB": 0, "highest_filled_orbital": {"eV": -0.25, "percent_on_the_guest": 10}, "lowest_empty_orbital": {"eV": 0.76, "percent_on_the_guest": 12}}, "-1": {"nearest_atoms_Å": {"Bi": [2.69], "Te": [2.78, 2.78, 2.79]}, "largest_move_of_a_host_atom_Å": 1.71, "the_cell's_moment_μB": 0, "highest_filled_orbital": {"eV": -0.03, "percent_on_the_guest": 15}, "lowest_empty_orbital": {"eV": 0.94, "percent_on_the_guest": 0}}}}, "HSE06": {"moments_and_shares": "Hirshfeld's and Voronoi's, in our DFT code", "by_charge": {"+1": {"no_atom_moved_in_this_functional": true, "nearest_atoms_Å": {"Te": [2.89, 2.89, 2.9, 2.89, 2.92, 2.93], "Sb": [3.36, 3.37]}, "largest_move_of_a_host_atom_Å": 0.17, "the_cell's_moment_μB": 0, "highest_filled_orbital": {"eV": -0.22, "percent_on_the_guest": 5}, "lowest_empty_orbital": {"eV": 1.07, "percent_on_the_guest": 8}}, "-1": {"nearest_atoms_Å": {"Bi": [2.7], "Te": [2.79, 2.8, 2.8]}, "largest_move_of_a_host_atom_Å": 1.73, "the_cell's_moment_μB": 0, "highest_filled_orbital": {"eV": 0.01, "percent_on_the_guest": 12}, "lowest_empty_orbital": {"eV": 1.22, "percent_on_the_guest": 0}}}}, "DD-RSH-CAM": {"moments_and_shares": "Hirshfeld's and Voronoi's, in our DFT code", "by_charge": {"+1": {"nearest_atoms_Å": {"Te": [2.91, 2.91, 2.91, 2.91, 2.94, 2.95], "Sb": [3.35, 3.36]}, "largest_move_of_a_host_atom_Å": 0.17, "the_cell's_moment_μB": 0, "highest_filled_orbital": {"eV": -0.3, "percent_on_the_guest": 4}, "lowest_empty_orbital": {"eV": 0.9, "percent_on_the_guest": 8}}}}}, "structure": {"host": {"relaxed_in": "r²SCAN+rVV10", "relaxed_by": "our DFT code", "cell": {"a": 8.738, "c": 31.27}, "sites": [["Bi", "18h", 0.1658, 0.8342, 0.7317], ["Sb", "6c", 0, 0, 0.3973], ["Te", "3a", 0, 0, 0], ["Te", "6c", 0, 0, 0.2124], ["Te", "9e", 0.5, 0, 0], ["Te", "18h", 0.162, 0.838, 0.5479]], "starting_structure": "an ordered model of a disordered alloy, made by putting other elements into a structure from the Materials Project or the Crystallography Open Database and relaxing it with the learned potential PET-OMat"}, "defect_in_r²SCAN+rVV10": {"supercell_vectors_Å": [[-4.369, -2.523, -10.423], [8.738, 5.045, -10.423], [0.0, -15.135, 0.0]], "the_16_nearest_atoms_from_the_guest_by_charge_Å": {"+1": [["Te", -2.11, 1.25, -1.51], ["Te", 0.03, -2.45, -1.51], ["Te", -0.04, 2.45, 1.52], ["Te", 2.11, -1.26, 1.52], ["Te", 2.15, 1.24, -1.55], ["Te", -2.15, -1.24, 1.56], ["Sb", 0.03, 0.02, -3.34], ["Sb", -0.03, -0.02, 3.35], ["Te", 4.36, -2.53, -1.39], ["Te", 4.37, 2.52, 1.39], ["Te", -4.37, 2.52, 1.4], ["Te", -4.37, -2.53, -1.38], ["Te", -0.01, 5.05, -1.4], ["Te", 0.01, -5.05, 1.4], ["Bi", -4.39, -0.03, -3.16], ["Bi", 2.22, 3.79, 3.17]], "-1": [["Bi", -0.03, -0.03, -2.69], ["Te", 2.22, 1.28, 1.07], ["Te", -0.01, -2.58, 1.04], ["Te", -2.24, 1.27, 1.08], ["Sb", 2.17, -1.27, 3.07], ["Bi", -2.23, -1.31, 3.05], ["Bi", 0.0, 2.5, 3.12], ["Te", 0.1, 2.98, -2.83], ["Te", -2.59, -1.65, -2.78], ["Te", 2.57, -1.48, -2.95], ["Bi", -2.16, 3.8, -0.97], ["Bi", 4.38, -0.02, -0.99], ["Bi", 2.21, -3.8, -0.98], ["Bi", -4.4, -0.04, -0.94], ["Sb", 2.21, 3.82, -0.96], ["Sb", -2.22, -3.85, -0.9]]}}}, "notes": {"on all the methods": ["Charges from +3 to −1 were calculated, in a supercell of 60 atoms whose images lie 11.6 Å apart. There, at one mean-value k-point, away from Γ, VASP relaxed 134 defect structures with PBEsol, and then, with r²SCAN+rVV10, the best at each charge that the defect held. A relaxation stops, often at its first step in the second functional, once it is predicted to gain under 4 meV more in the first or 8 meV in the second (16 after its first step), and that gain is counted. One that runs out of steps may have up to 50 meV left. The size correction (after Kumagai and Oba) uses a static permittivity of 25 to 128 by axis. Of the structures in PBEsol, 96 began from random places, at charges of +2, +1, 0 and −1, and 24 of these came to no usable end. An earlier best structure at each such charge was also relaxed further in PBEsol, towards a tolerance of 0.2 meV. Where PBEsol left other forms near the best there, the lowest few were relaxed in r²SCAN+rVV10 too. Last, three in PBEsol began from the best structure of a nearby charge. That stage, with its finds carried to nearby charges, lowered the first supercell's own state by 0.06 eV at 0 and 0.34 eV at −1. Since the first supercell's size can decide between close structures, one more of them, at a charge of +1, was relaxed in r²SCAN+rVV10 in a larger one too. No clearly lower state came of that.", "Only its likeliest places and some random ones were calculated, so a lower one may have been missed.", "A guest that takes a host atom's site, and leaves that atom between the others, can count as this defect too, but the search often misses such forms. The values aren't compared with those of the two as separate defects, which may cost less.", "Only the nearest neighbours are listed, so longer bonds may be left out.", "Every value leaves out spin–orbit coupling, which in r²SCAN+rVV10 narrows the host's gap by 0.46 eV (84%). It is strong in the 5d shell of Au, so any level or spin that involves that shell is less sure.", "The host was relaxed with its symmetry kept. On a coarser k-mesh that both codes took, VASP's gap with the supercell's PAW files differs from our DFT code's in HSE06 by −0.063 eV (−9.0%), and in DD-RSH-CAM by −0.051 eV (−9.0%). The conduction-band bottom is set by our DFT code's gap, so depths below it from VASP's cells would change by as much against VASP's own.", "DD-RSH-CAM's share of exact exchange comes from the electronic permittivity in r²SCAN, and wasn't made self-consistent. Fitted to the screening in the random-phase approximation on r²SCAN's bands, its inverse range is 1.16 Å⁻¹.", "Spin–orbit coupling closes the host's gap in r²SCAN, or nearly does, and may invert its bands, so that gap's change may understate how far the edges move.", "The search can still miss a lower structure. In 91 settled defects of a random sample, twelve further random starting structures at each charge that they held lowered the least energy at some Fermi level by over 0.1 eV in 11, in r²SCAN's first supercell. The median of those falls was 0.4 eV (17% of the gap), and the largest 1.9 eV. Counting unstable charges too, 27 of 424 states fell by over 0.1 eV. This record's search had one more round than was tested there, and how often that still misses a structure wasn't measured.", "At a charge of 0 and −1, the search's last stage replaced its earlier state, for a gain of under 0.5 eV. That earlier state could still be the lower in a larger supercell or a hybrid.", "To scale any error here, 0.1 eV is 14% of this crystal's gap in HSE06. The tests and other runs of ours that the methods' notes cite mostly used earlier builds of the programs."], "on r²SCAN+rVV10": ["Aligned by the mean electrostatic potential, HSE06's valence-band top lies 0.16 eV below r²SCAN+rVV10's, and its conduction-band bottom level with r²SCAN+rVV10's, whose gap is 0.53 eV with the supercell's settings. Unless it is said below, a deep level stays put while those edges move, so its depth changes by that edge's shift.", "With r²SCAN+rVV10, VASP also relaxed the states that are stable or nearly so in a larger supercell, of 120 atoms whose images lie 16.9 Å apart, and corrected them likewise. That changed their energies by +0.15 eV at +2, +0.07 eV at +1, +0.06 eV at 0 and −0.05 eV at −1. In that cell they and the perfect crystal were last relaxed with four k-points in place of one, which by itself changed their energies by up to 0.08 eV, except that a state with a trapped or a widely spread carrier kept one, and takes that change from a state without it. The results include those changes, while the structures are the first cell's. Any other charge takes the change of the nearest one that was repeated. Counting from the valence-band top, the first cell alone gave (+1/0) shallow, under 0.01 eV from the conduction-band bottom by a hydrogen-like model.", "The level (+1/−1) takes more than one electron at once, but there the charge 0 lies 0.03 eV higher by a hydrogen-like estimate, so near that a negative U isn't shown.", "At a charge of +1, it has 6 Te at 2.88 to 2.93 Å and 2 Sb at 3.35 Å. At a charge of −1, it has 1 Bi at 2.69 Å and 3 Te at 2.78 Å, and one Bi atom has moved 1.7 Å away from it.", "Where Au has a partly filled d or f shell, its levels are less sure, since r²SCAN misplaces such a shell.", "At a charge of +2, where it isn't stable, the last carriers may be the band's own, which only so small a cell holds near the defect. The level (+1/−1) lies so near the conduction-band bottom that the charge −1 may not be stable.", "The formation energies count from the elements at 0 K, and not from a real growth, since a compound that limits that is held out so that predictions can be checked on it. So they don't tell how readily the defect forms, and may be below zero."], "on HSE06": ["Our DFT code then relaxed the perfect cell and four of the defect's structures in HSE06, on the same lattice but without dispersion forces. The perfect cell's atoms moved by up to 0.04 Å, which gained 0.05 eV, and the defect's structures were given the same moves beforehand. The valence-band top and the gap of 0.72 eV are HSE06's by our DFT code for the crystal's own cell, whose atoms were relaxed likewise, but on a k-mesh and with its symmetry kept. That widened the gap by 0.02 eV.", "At each structure's end our DFT code searched for a lower electronic state, with the net spin free. The atoms were held in that search, so it can miss a state that is lower only once they have moved. For the states that count it found none more than 0.03 eV lower.", "With r²SCAN+rVV10, VASP also relaxed the states that are stable or nearly so in a larger supercell, of 120 atoms whose images lie 16.9 Å apart, and corrected them likewise. That changed their energies by +0.15 eV at +2, +0.07 eV at +1, +0.06 eV at 0 and −0.05 eV at −1. In that cell they and the perfect crystal were last relaxed with four k-points in place of one, which by itself changed their energies by up to 0.08 eV, except that a state with a trapped or a widely spread carrier kept one, and takes that change from a state without it. HSE06 wasn't run in that cell, and its energies at those charges are given the same changes. Any other charge takes the change of the nearest one that was repeated.", "As the Fermi level rises through the gap, the defect's charge goes from +1 to −1. (+1/−1) lies 0.69 eV above the valence-band top and 0.03 eV below the conduction-band bottom. It takes more than one electron at once, but there the charge 0 lies 0.03 eV higher by a hydrogen-like estimate, so near that a negative U isn't shown.", "Counting from the valence-band top, the study from r²SCAN+rVV10's energies, in HSE06's gap of 0.70 eV on r²SCAN's structure, has (+1/−1) at 0.67 eV.", "At a charge of +1, it has 6 Te at 2.89 to 2.93 Å and 2 Sb at 3.36 Å. At a charge of −1, it has 1 Bi at 2.70 Å and 3 Te at 2.80 Å, and one Bi atom has moved 1.7 Å away from it.", "The defect's own relaxation in HSE06 gained 0.01 eV at +2, 0.00 eV at +1, 0.02 eV at 0 and 0.01 eV at −1.", "Where Au has a partly filled d or f shell, its levels are less sure, since its starting structures and spins come from semilocal functionals, and a hybrid too can misplace such a shell.", "The level (+1/−1) lies so near the conduction-band bottom that the charge −1 may not be stable."], "on DD-RSH-CAM": ["Our DFT code then relaxed the perfect cell and four of the defect's structures in DD-RSH-CAM, on the same lattice but without dispersion forces. The perfect cell's atoms moved by up to 0.02 Å, which gained 0.01 eV, and the defect's structures were given the same moves beforehand. The valence-band top and the gap of 0.56 eV are DD-RSH-CAM's by our DFT code for the crystal's own cell, whose atoms were relaxed likewise, but on a k-mesh and with its symmetry kept. That hardly changed the gap. DD-RSH-CAM's share of exact exchange falls from 100% at short range to 4% at long range, which is the inverse of the crystal's electronic permittivity, and is half way between at 0.4 Å.", "At each structure's end our DFT code searched for a lower electronic state, with the net spin free. The atoms were held in that search, so it can miss a state that is lower only once they have moved. For the states that count it found none more than 0.03 eV lower.", "With r²SCAN+rVV10, VASP also relaxed the states that are stable or nearly so in a larger supercell, of 120 atoms whose images lie 16.9 Å apart, and corrected them likewise. That changed their energies by +0.15 eV at +2, +0.07 eV at +1, +0.06 eV at 0 and −0.05 eV at −1. In that cell they and the perfect crystal were last relaxed with four k-points in place of one, which by itself changed their energies by up to 0.08 eV, except that a state with a trapped or a widely spread carrier kept one, and takes that change from a state without it. DD-RSH-CAM wasn't run in that cell, and its energies at those charges are given the same changes. Any other charge takes the change of the nearest one that was repeated.", "As the Fermi level rises through the gap, the defect's charge goes from +1 to 0. (+1/0) is shallow: no deeper state of its electron was found, and a hydrogen-like model with a calculated band mass of 0.19 free-electron masses binds it by under 0.01 eV. No negative state was found to be stable in the gap (though the crossing (+1/−1) lies only 0.03 eV inside the conduction band).", "Counting from the valence-band top, the study from r²SCAN+rVV10's energies, in HSE06's gap of 0.7 eV, has (+1/−1) at 0.67 eV. That puts (+1/−1) 0.03 eV below HSE06's conduction-band bottom.", "At a charge of +1, it has 6 Te at 2.91 to 2.95 Å and 2 Sb at 3.36 Å.", "At a charge of −1 it can rearrange, but the best such structure that was found misses being stable by 0.06 eV where it comes nearest: it has 1 Bi at 2.73 Å and 3 Te at 2.81 Å, and one Bi atom has moved 1.8 Å away from it.", "In DD-RSH-CAM some of the charge is in a band at a charge of +2, so that state is left out.", "The defect's own relaxation in DD-RSH-CAM gained 0.02 eV at +1, 0.02 eV at 0 and 0.02 eV at −1.", "Where Au has a partly filled d or f shell, its levels are less sure, since its starting structures and spins come from semilocal functionals, and a hybrid too can misplace such a shell.", "A shallow level's depth isn't the hybrid's own, since the model takes the mass and permittivity that the study in r²SCAN used."]}, "run_times": ["HSE06 single point, with a search for lower states, in our DFT code (60 atoms): 739 s on 8 vCPUs (Intel Xeon).", "HSE06 relaxation, with a search for lower states, in our DFT code, 5 runs (60 to 61 atoms): 371 to 1,101 s each on 8 vCPUs (AMD EPYC, Intel Xeon).", "HSE06 band edges of the host in our DFT code, 2 runs (20 atoms): 40 to 47 s each on 16 vCPUs (AMD EPYC).", "HSE06 relaxation of the host's own cell in our DFT code (20 atoms): 63 s on 8 vCPUs (AMD EPYC).", "DD-RSH-CAM single point, with a search for lower states, in our DFT code (60 atoms): 834 s on 8 vCPUs (Intel Xeon).", "DD-RSH-CAM relaxation, with a search for lower states, in our DFT code, 5 runs (60 to 61 atoms): 673 to 1,867 s each on 8 vCPUs (Intel Xeon).", "DD-RSH-CAM band edges of the host in our DFT code, 2 runs (20 atoms): 50 to 56 s each on 16 vCPUs (AMD EPYC).", "DD-RSH-CAM relaxation of the host's own cell in our DFT code (20 atoms): 223 s on 8 vCPUs (Intel Xeon).", "HSE06 single point of a reference in our DFT code (1 atoms): 9 s on 8 vCPUs (AMD EPYC).", "r²SCAN+rVV10 single point, with a search for lower states, in our DFT code, 3 runs (60 to 61 atoms): 108 to 135 s each on 8 vCPUs (AMD EPYC, Intel Xeon).", "r²SCAN+rVV10 single point of a reference in our DFT code (1 atoms): 5 s on 8 vCPUs (AMD EPYC)."]}